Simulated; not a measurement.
{"formula": "Nb2ZnAl3", "space_group": "P6_3/mmc", "property": "Bader charges", "method": {"name": "r²SCAN, with Bader's analysis of the density", "program": "our DFT code", "known_error": "In our tests on over 100 crystals, our DFT code's and VASP's mean charges of an element differed by 0.01 e in the median, and by about 0.3 e at most, in perchlorates, where our DFT code's match a calculation with all the electrons."}, "notes": ["A Bader charge is not an oxidation state: in a salt it's usually smaller, and in an alloy it also counts how the atoms share the space.", "Our own script averages the atoms' charges, and gives any maximum of the density on a bond between two like atoms of a non-metal or metalloid to those atoms.", "Electrons between the atoms, as in an electride, count as an atom's unless the density has a maximum there."], "caution": "Some of these results are doubtful; see the notes after them.", "values": {"mean_charges_e": {"Nb": 0.41, "Zn": -1.52, "Al": null}, "mean_basin_volumes_Å3": {"Nb": 17.7, "Zn": 18.8, "Al": 11.6}, "electrons_outside_the_atoms_per_formula_unit": null}, "structure": {"cell": {"a": 5.134, "c": 8.108}, "sites": [["Nb", "4f", "1/3", "2/3", 0.0664], ["Zn", "2a", 0, 0, 0], ["Al", "6h", 0.8288, 0.6576, 0.25]], "relaxed_in": "r²SCAN", "starting_structure": "a calculated one from the Alexandria database"}, "ground_state": {"method": "r²SCAN", "program": "our DFT code", "energy_above_hull_meV_per_atom": 25, "magnetic_order": "none"}, "notes_on_the_results": {"notes": ["The density has maxima away from the nuclei, whose 0.88 electrons per formula unit belong to no atom.", "Some are so faint that a small change of the density could remove them. Al has +0.53 e with them and about +0.23 without, so its charge is not settled.", "The basins leave out 4% of the cell, where the density is under 0.001 electrons per bohr³ or belongs to no atom."]}, "run_times": {"this_property": ["Our DFT code, r²SCAN single point with Bader charges (12 atoms, 600 k-points): 46 s on 4 vCPUs (AMD EPYC)."]}}